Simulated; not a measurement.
{"formula": "ScIr4CuGa2", "space_group": "P4/mmm", "property": "relaxed structure and formation energy", "method": {"name": "r²SCAN", "program": "our DFT code", "known_error": "On alloys and other crystals with few anions or none in our tests, it missed measured formation enthalpies by 0.05 eV per atom and volumes by 1.5% on average. Its competing phases and elements may have used any of our builds. Put on one zero, their energies agreed within 0.13 meV per atom in nine of ten, but about one magnetic run in fifty ended in another state."}, "notes": ["A learned potential took the relaxation's first steps, and DFT finished it. No distortion of lower symmetry was looked for, except any that an order of spins or orbitals brings, so the crystal may be unstable against one.", "The values with spin–orbit coupling rest on a further run, with no atom moved. All the others leave it out. In our tests on six compounds, our DFT code and VASP differed by 0.01 eV per atom on average in the coupling's effect on the formation energy.", "The hull is built from a list of measured and predicted phases of these elements, in the same method. Most of those were relaxed by a learned potential and then loosely by DFT, which in a few left the potential's cell as it was.", "In our tests the cohesive energies of 22 transition metals missed by 0.4 eV per atom on average, and a compound carries its elements' errors in proportion.", "The states at the Fermi level are averaged over about 0.1 eV.", "A label such as Ga1 counts that element's sites, in the structure's order.", "The formation energy is relative to hcp Sc (ferromagnetic in r²SCAN, unlike the real metal; the moments lower that metal by about 40 meV per Sc atom), fcc Ir, fcc Cu and α-Ga.", "Our list of phases has no other structure of this formula, so none was compared."], "values": {"formation_energy_eV_per_atom": -0.544, "energy_above_hull_meV_per_atom": 25, "cohesive_energy_eV_per_atom": 5.81, "band_gap_eV": 0.0, "states_at_fermi_level_per_eV_per_atom": 0.3, "unenhanced_sommerfeld_coefficient_mJ_per_K2_per_mol_of_atoms": 0.71, "density_g_per_cm3": 14.95, "volume_Å3_per_atom": 14.12, "magnetic_order": "none", "formation_energy_with_spin_orbit_eV_per_atom": -0.52, "band_gap_with_spin_orbit_eV": 0.0, "states_at_fermi_level_with_spin_orbit_per_eV_per_atom": 0.35, "dimensions_of_bonding": 3, "is_polar": false, "nearest_neighbours_Å": {"Ir–Cu": 2.59, "Ir–Ga": 2.59, "Sc–Ir": 2.68}, "neighbours": {"Sc": "8 Ir at 2.68 Å and 6 Ga (4 at 3.04 and 2 at 3.06 Å)", "Ir": "2 Cu at 2.59 Å, 4 Ga (2 at 2.59 and 2 at 2.68 Å), 2 Sc at 2.68 Å and 5 Ir (1 at 2.90 and 4 at 3.04 Å)", "Cu": "8 Ir at 2.59 Å and 6 Ga (4 at 3.04 and 2 at 3.06 Å)", "Ga1": "8 Ir at 2.59 Å, 4 Cu at 3.04 Å and 2 Sc at 3.06 Å", "Ga2": "8 Ir at 2.68 Å, 4 Sc at 3.04 Å and 2 Cu at 3.06 Å"}, "lowest_mixture_of_other_formulas": [{"formula": "ScIr4Ga3", "space_group": "P4/mmm", "share_of_atoms": 0.583, "formation_energy_eV_per_atom": -0.676, "structure_is_from": "Alexandria"}, {"formula": "ScIr7", "space_group": "Fm-3m", "share_of_atoms": 0.167, "formation_energy_eV_per_atom": -0.389, "structure_is_from": "Alexandria"}, {"formula": "ScIr2Ga", "space_group": "Fm-3m", "share_of_atoms": 0.125, "formation_energy_eV_per_atom": -0.872, "structure_is_from": "the Materials Project"}, {"formula": "Cu", "share_of_atoms": 0.125}], "energy_above_that_mixture_meV_per_atom": 25}, "structure": {"cell": {"a": 4.298, "c": 6.115}, "sites": [["Sc", "1a", 0, 0, 0], ["Ir", "4i", 0, 0.5, 0.2628], ["Cu", "1d", 0.5, 0.5, 0.5], ["Ga", "1b", 0, 0, 0.5], ["Ga", "1c", 0.5, 0.5, 0]], "relaxed_in": "r²SCAN", "before_relaxation": {"source": "a calculated one from the Open Quantum Materials Database", "space_group": "P4/mmm", "cell": {"a": 4.34, "c": 6.15}, "sites": [["Sc", "1a", 0, 0, 0], ["Ir", "4i", 0, 0.5, 0.2622], ["Cu", "1d", 0.5, 0.5, 0.5], ["Ga", "1b", 0, 0, 0.5], ["Ga", "1c", 0.5, 0.5, 0]]}}, "notes_on_the_results": {"notes": ["No lower state came from starting with parallel or opposed spins.", "Its electrons could fill whole bands, but these overlap the next by at least 1.42 eV."]}, "run_times": {"relaxation_and_ground_state": ["The learned potential PET-MAD, first guess at the structure, which DFT may not use (8 atoms): 13 s on 4 vCPUs (AMD EPYC).", "Our DFT code, r²SCAN single point, 11 runs: from 6 s (8 atoms, 256 k-points, light settings) to 41 s (16 atoms, 128 k-points, spin-polarised, light settings) on 4 vCPUs (AMD EPYC), summing to 3.4 min.", "Our DFT code, r²SCAN relaxation (8 atoms, 360 k-points, 5 steps): 23 s on 4 vCPUs (AMD EPYC).", "Our DFT code, r²SCAN single point with band energies (8 atoms, 392 k-points, bands at 193 k-points): 19 s on 4 vCPUs (AMD EPYC).", "Our DFT code, r²SCAN single point with density of states (8 atoms, 245 k-points, 1,960-point k-mesh for the density of states): 16 s on 4 vCPUs (AMD EPYC).", "Our DFT code, r²SCAN+SOC single point with density of states (8 atoms, 245 k-points, 1,960-point k-mesh for the density of states): 18 s on 16 vCPUs (AMD EPYC).", "Together these used 23 vCPU-minutes."]}}